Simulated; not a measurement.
{"formula": "Ca3IrGe3", "space_group": "Cmcm", "property": "orbital make-up of the electronic states", "method": {"name": "r²SCAN, with Löwdin's projections of the states", "program": "our DFT code", "known_error": "In our tests on 61 crystals, our DFT code and VASP agreed within 0.05 eV on a centre and 1 point on a share nine times in ten, but another choice of orbitals often changes a share by 10 to 60% of itself, and typically moves a centre by 0.1 eV, or by 0.3 for an early metal's d and 0.7 for a metal's p."}, "notes": ["Our DFT code projects the states on free atoms' orbitals, made orthogonal by Löwdin's method, and our own script averages over energy, so counts and shares are approximate.", "A shell's centre is the mean energy of the middle 80% of its filled states, over all its element's atoms, and its marks are the means around their 10% and 90% points. Its count includes its share of the bonds, so a formally empty shell has one too.", "Energies are from the Fermi level, and states are counted down to −12 eV, or −17 for Ge 4s and Ge 4p. A shell may have gaps between its marks, so its centre is a mean and needn't be a level. Weight in a distant band can pull a mark far out, and the centre too.", "Densities of states are of both spins, and are converged to about 5%, except beside narrow peaks and in dips. Those at the Fermi level are averaged over about 0.1 eV, so beside a steep edge they take in its tail.", "The rest of the states lies in shells that aren't named, such as most elements' outer s, or in no orbital, as between the atoms. Most metals' empty p shells aren't projected on, so their neighbours' counts and shares take in part of that weight.", "The empty d shell of Ca is projected on for the shares, and not for the counts.", "The d shell of Ca is wide enough to take in part of the neighbours' states, so its weight at the Fermi level can be too high.", "These states are calculated without spin–orbit coupling, which would split Ir 5d."], "structure": {"cell": {"a": 4.215, "b": 10.706, "c": 13.514}, "sites": [["Ca", "4c", 0, 0.0044, 0.25], ["Ca", "8f", 0, 0.2796, 0.6012], ["Ir", "4a", 0, 0, 0], ["Ge", "4c", 0, 0.2939, 0.25], ["Ge", "8f", 0, 0.4341, 0.0905]], "relaxed_in": "r²SCAN", "starting_structure": "a calculated one from the Alexandria database"}, "values": {"filled_shells": {"Ir 5d": {"electrons_per_atom": 8.3, "centre_eV": -2.5, "lower_mark_eV": -4.3, "upper_mark_eV": -1.2}, "Ge 4s": {"electrons_per_atom": 1.5, "centre_eV": -8.6, "lower_mark_eV": -10.6, "upper_mark_eV": -4.4}, "Ge 4p": {"electrons_per_atom": 3.5, "centre_eV": -2.58, "lower_mark_eV": -6.0, "upper_mark_eV": -0.6}}, "states_at_the_fermi_level_per_eV_per_atom": 0.42, "mean_states_per_eV_per_atom_in_ranges_from_the_fermi_level": {"−1.5 to 0 eV": 0.54, "−0.3 to 0 eV": 0.44, "0 to 0.3 eV": 0.38, "0 to 1.5 eV": 0.42}, "shares_at_the_fermi_level_percent": {"Ge 4p": 39, "Ca 3d": 28, "Ir 5d": 22, "Ge 4s": 1, "the rest": 9}, "states_at_the_fermi_level_per_eV_per_atom_of_its_element": {"Ca 3d": 0.28, "Ir 5d": 0.66, "Ge 4s": 0.014, "Ge 4p": 0.39}}, "ground_state": {"method": "r²SCAN", "program": "our DFT code", "energy_above_hull_meV_per_atom": 39, "magnetic_order": "none"}, "notes_on_the_results": {"notes": ["Within 1.5 eV of the Fermi level the density of states, per eV and atom and averaged over about 0.1 eV, is highest (0.79) at −1.25 eV. Within 1.5 eV of the Fermi level it is lowest (0.28) at +0.35 eV."]}, "run_times": {"this_property": ["Our DFT code, r²SCAN single point with density of states, 2 runs (14 atoms, 243 k-points, 1,445-point k-mesh for the density of states): 61 to 82 s each on 16 vCPUs (Intel Xeon).", "Of these, the runs added for the analysis of the shells (methods run: r²SCAN) used 22 vCPU-minutes.", "Of these, the runs added for the analysis of the Fermi level (methods run: r²SCAN) used 16 vCPU-minutes.", "A calculation may also rest on runs that weren't added for it."]}}